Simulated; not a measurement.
{"what": "The passage of one Zn atom through monolayer 1H-MoS₂ with one S vacancy in the upper face.", "series": ["Metals through monolayer 1H-MoS₂ with one S vacancy in the upper face (the metal changes)", "Zn through openings in monolayer 1H-MoS₂ (the opening changes)", "Zn through sheets with one chalcogen vacancy in the upper face (the sheet changes)"], "method": "Plane-wave PAW DFT in our DFT code, with a smooth cutoff about 450 eV, Gaussian smearing of 0.01 eV, a dipole correction and a search for lower electronic states at each minimum and top. Structures, and every value that names no other method, are from r²SCAN+rVV10 on Γ alone, at its own lattice constant. The values of HSE06+rVV10, rev-vdW-DF2, RPBE are single points at those structures, and not their own minima or saddles. HSE06's rVV10 has our DFT code's own fitted damping. RPBE has no dispersion. Each value under energies includes the change that r²SCAN+rVV10 gave on a Γ-centred 3×3 k-mesh. The periodic cell is neutral, with one guest, and the sheet free-standing, with no substrate, metal film or field. Energies are static, with no zero-point or thermal terms, and with collinear spin and no spin–orbit coupling.", "search": "The learned potential PET-MAD-S 1.6 proposed the structures: it dropped the atom on up to ten spots of each face (or of one, where they're alike) and put it at 16 random places in the sheet, all within 2.4 Å of the defect's middle, and relaxed 14 ways through, of which 3 had their minima relaxed in DFT. The minima and tops given here were then relaxed in r²SCAN+rVV10, with every atom free and the cell fixed, the tops by a climbing elastic band. The atom was also dropped into the widest channel in r²SCAN+rVV10 itself. The path is the lowest over all those hops, which may be joined through copies by symmetry. Hops that looked far lower than the highest weren't climbed. No path was tried on which the atom stays behind in place of one of the sheet's, so a lower route may exist.", "lab_check": "The barriers are unchecked, as we found no measured one for a metal's passage through a known opening. Against related measurements, mostly on supported sheets or bulk crystals, r²SCAN+rVV10 missed two of our marks. Taking a top under the free atom's energy plus 0.3 eV as passable, it gave 4 of 5 reported outcomes (3 of them inferred with DFT's help), but not the only one that was blocked, Au at bilayer silica. For K on graphene it gave a binding 46% (0.46 eV) stronger, and a height just over 7% lower, than those on graphite, against marks of 25% and 7%. It met our marks on 6 bond lengths in graphene's holes (1.2% off on average; 4 are EXAFS fits of N-doped carbon powders) and on adatoms' sites and magnetism (5 of 6 right, but not Co's site).", "known_errors": "The search can miss a lower path or minimum. A second one, with other random starts and twice the effort, moved 5 of 58 random cases' barriers by over 0.1 eV: one down by 0.4 eV (53%), and four up by 8 to 14%. Another learned potential led DFT to a barrier over 0.1 eV lower in 2 of 27 (by 4 to 5%), and to such a deeper minimum in 1 of 28 (by 7% of its binding). Cells about twice as large moved 10 barriers by 0.05 eV on average (1.5% of their mean, but 45% of the smallest), and their binding energies by up to 7%, though the cases that depend most on the k-mesh weren't among them. In 4 cases VASP, on the same structures, differed by up to 0.02 eV in the barrier (at most 8%) and up to 0.13 eV in the binding energy (29% of that one).", "definitions": "A minimum counts if the guest has pulled none of the sheet's atoms from its place and lies within 3.2 Å of the defect's axis, or else only where no other was found. A landing is the lowest such one that an atom dropped from that side relaxed into, which can lie within the sheet, or at which the proposed paths stopped at over 2.1 Å from the middle on that side, if the way from there has the same top. A barrier is the path's top over that landing, so it leaves out the energy to get away again afterwards. The binding energy is the free atom's and the empty sheet's, less that of the deepest minimum that counts, which needn't lie on the path. A height is over the sheet's middle plane, as that lies about the atom. The solid metal is hcp Zn.", "empty_sheet": {"cell": "Mo27S53", "unstrained_lattice_constant_A": 3.172, "faces_are_alike": false, "widest_straight_channel_radius_to_the_nuclei_A": 1.76, "cell_moment_muB": {"r²SCAN+rVV10": 0.0, "HSE06+rVV10": 0.0, "rev-vdW-DF2": 0.0, "RPBE": 0.0}, "highest_filled_and_lowest_empty_level_from_the_upper_vacuum_eV": {"r²SCAN+rVV10": [-6.08, -4.83], "HSE06+rVV10": [-6.37, -4.65]}, "about": "This is the lowest form that was found from starts near the plain cut. One whose atoms have hopped to other sites could be lower.", "largest_move_as_the_opening_relaxed_A": 0.1}, "free_atom_moment_muB": {"r²SCAN+rVV10": 0.0, "HSE06+rVV10": 0.0, "rev-vdW-DF2": 0.0, "RPBE": 0.0}, "outcome": "In r²SCAN+rVV10 the cell's moment is 2 μB at the upper landing and 0 at the top, so the barrier assumes that the spin changes freely on the way.", "energies": {"barrier_from_above_eV": {"r²SCAN+rVV10": 4.97, "HSE06+rVV10": 5.06, "rev-vdW-DF2": 4.94, "RPBE": 4.92}, "barrier_from_below_eV": {"r²SCAN+rVV10": 4.09, "HSE06+rVV10": 3.91, "rev-vdW-DF2": 4.57, "RPBE": 4.77}, "binding_energy_eV": {"r²SCAN+rVV10": 1.08, "HSE06+rVV10": 1.36, "rev-vdW-DF2": 0.51, "RPBE": -0.01}, "top_over_the_free_atom_eV": {"r²SCAN+rVV10": 3.89, "HSE06+rVV10": 3.7, "rev-vdW-DF2": 4.43, "RPBE": 4.93}, "deepest_minimum_over_the_solid_metal_eV": {"r²SCAN+rVV10": 0.61}, "top_over_the_solid_metal_eV": {"r²SCAN+rVV10": 5.58}, "deepest_minimum_over_an_adatom_on_the_perfect_sheet_eV": {"r²SCAN+rVV10": -0.89, "HSE06+rVV10": -1.15, "rev-vdW-DF2": -0.36, "RPBE": -0.14}, "top_over_an_adatom_on_the_perfect_sheet_eV": {"r²SCAN+rVV10": 4.08, "HSE06+rVV10": 3.91, "rev-vdW-DF2": 4.58, "RPBE": 4.78}}, "agreement": {"barrier_from_above": "The 4 functionals span 0.14 eV (3% of r²SCAN+rVV10's value), and agree on the sign.", "binding_energy": "The 4 functionals span 1.37 eV (127% of r²SCAN+rVV10's value), and differ in sign.", "top_over_the_free_atom": "The 4 functionals span 1.23 eV (32% of r²SCAN+rVV10's value), and agree on the sign."}, "rates": {"about": "log₁₀ of the passages a second of an atom at the upper landing, by Arrhenius's law with an assumed, and not calculated, attempt frequency of 10¹³ per second. It leaves out getting away on the far side, and the atom's leaving by easier ways.", "at_100_C": {"r²SCAN+rVV10": -54.1, "HSE06+rVV10": -55.3, "rev-vdW-DF2": -53.7, "RPBE": -53.4, "spread_in_decades": 1.9}, "at_400_C": {"r²SCAN+rVV10": -24.2, "HSE06+rVV10": -24.9, "rev-vdW-DF2": -24.0, "RPBE": -23.8, "spread_in_decades": 1.0}}, "landing_from_above": {"height_A": 1.8, "nearest_neighbours_A": {"Mo": [2.62, 2.62, 2.63]}, "guest_hirshfeld_moment_muB": 0.17, "guest_bader_charge_e": 0.35, "largest_move_of_a_sheet_atom_A": 0.1, "cell_moment_muB": {"r²SCAN+rVV10": 2.0, "HSE06+rVV10": 2.0, "rev-vdW-DF2": 2.0, "RPBE": 2.0}, "highest_filled_and_lowest_empty_level_from_the_upper_vacuum_eV": {"r²SCAN+rVV10": [-5.52, -4.72], "HSE06+rVV10": [-5.91, -4.51]}}, "landing_from_below": {"height_A": -4.12, "nearest_neighbours_A": {"S": [3.13, 3.13, 3.19]}, "guest_hirshfeld_moment_muB": 0.0, "guest_bader_charge_e": 0.12, "largest_move_of_a_sheet_atom_A": 0.02, "cell_moment_muB": {"r²SCAN+rVV10": 0.0, "HSE06+rVV10": 0.0, "rev-vdW-DF2": 0.0, "RPBE": 0.0}, "highest_filled_and_lowest_empty_level_from_the_upper_vacuum_eV": {"r²SCAN+rVV10": [-5.75, -4.83], "HSE06+rVV10": [-5.91, -4.65]}}, "top_of_the_path": {"height_A": -2.04, "nearest_neighbours_A": {"S": [2.13, 2.27, 2.32], "Mo": [2.61]}, "guest_hirshfeld_moment_muB": 0.04, "guest_bader_charge_e": 0.82, "sheet_bonds_opened": ["Mo–S from 2.37 to 4.18 Å"], "sheet_bonds_made": ["Mo–S from 4.06 to 2.71 Å", "Mo–S from 4.00 to 2.63 Å"], "largest_move_of_a_sheet_atom_A": 1.3, "cell_moment_muB": {"r²SCAN+rVV10": 0.0, "HSE06+rVV10": 0.0, "rev-vdW-DF2": 0.0, "RPBE": 0.0}, "highest_filled_and_lowest_empty_level_from_the_upper_vacuum_eV": {"r²SCAN+rVV10": [-5.44, -5.18], "HSE06+rVV10": [-5.76, -5.06]}, "energy_of_bending_the_sheet_alone_eV": 5.76}, "path": {"about": "From above to below, in r²SCAN+rVV10, without the finer mesh. Energies count from the landing from above, and the images' include the smearing's entropy.", "steps": [{"minimum_eV": 0.0, "height_A": 1.8, "nearest_neighbours_A": {"Mo": [2.62, 2.62, 2.63]}}, {"hop": "climbed", "top_eV": 4.95, "images_height_A": [1.8, 1.42, 0.48, -0.93, -2.04, -2.48, -3.18, -4.07, -4.23], "images_eV": [0.0, 3.24, 4.37, 4.74, 4.95, 2.76, 1.11, 0.9, 0.92], "images_cell_moment_muB": [2.0, 2.0, 0.0, 0.0, 0.0, 2.0, 0.0, 0.0, 0.0]}, {"minimum_eV": 0.92, "height_A": -4.23, "nearest_neighbours_A": {"S": [3.23, 3.24, 3.26]}}, {"hop": "not climbed, as it looked far lower than the highest"}, {"minimum_eV": 0.9, "height_A": -4.12, "nearest_neighbours_A": {"S": [3.13, 3.13, 3.19]}}], "crosses_this_far_from_the_axis_A": 0.9, "higher_paths_tops_eV": [5.01, 5.01]}, "structures": {"about": "Cartesian positions in Å, from r²SCAN+rVV10, of the guest and of 24 of the sheet's atoms about its way.", "cell": [[14.276, 8.242, 0.0], [-14.276, 8.242, 0.0], [0.0, 0.0, 17.0]], "empty": ["Mo 3.14 -1.81 -0.03", "Mo 1.53 0.89 -0.08", "S 3.08 0.00 1.52", "S 3.16 0.02 -1.60", "S -4.75 2.74 1.57", "S -4.76 2.75 -1.54", "Mo -1.53 0.89 -0.08", "S 0.00 0.00 -1.65", "Mo -3.16 3.65 0.00", "S -1.54 2.67 1.52", "S -1.60 2.73 -1.60", "Mo 0.00 3.63 -0.03", "S 1.54 2.66 1.52", "S 1.60 2.73 -1.60", "Mo -1.58 -4.56 0.00", "Mo -3.14 -1.81 -0.03", "S -1.54 -2.66 1.52", "S -1.56 -2.75 -1.60", "Mo 0.00 -1.77 -0.08", "S 1.54 -2.66 1.52", "S 1.56 -2.75 -1.60", "Mo -4.74 0.92 0.00", "S -3.08 0.00 1.52", "S -3.16 0.02 -1.60"], "landing_from_above": ["Zn 0.00 0.00 1.77", "Mo 3.16 -1.83 -0.01", "Mo 1.62 0.94 -0.07", "S 3.14 0.00 1.54", "S 3.20 -0.01 -1.59", "S -4.75 2.74 1.56", "S -4.76 2.75 -1.55", "Mo -1.62 0.94 -0.07", "S 0.00 0.00 -1.56", "Mo -3.17 3.66 0.00", "S -1.57 2.72 1.54", "S -1.60 2.77 -1.59", "Mo 0.00 3.65 -0.01", "S 1.57 2.72 1.54", "S 1.60 2.77 -1.59", "Mo -1.59 -4.58 0.00", "Mo -3.16 -1.83 -0.01", "S -1.57 -2.72 1.54", "S -1.61 -2.77 -1.59", "Mo 0.00 -1.87 -0.07", "S 1.57 -2.72 1.54", "S 1.61 -2.77 -1.59", "Mo -4.76 0.91 0.00", "S -3.14 0.00 1.54", "S -3.20 -0.01 -1.59"], "landing_from_below": ["Zn -1.68 0.97 -4.19", "Mo 3.14 -1.81 -0.03", "Mo 1.53 0.89 -0.08", "S 3.07 0.00 1.52", "S 3.17 0.02 -1.59", "S -4.74 2.74 1.56", "S -4.77 2.75 -1.55", "Mo -1.54 0.89 -0.10", "S 0.00 0.00 -1.66", "Mo -3.16 3.64 0.00", "S -1.54 2.66 1.51", "S -1.60 2.74 -1.61", "Mo 0.00 3.63 -0.03", "S 1.54 2.67 1.52", "S 1.61 2.73 -1.60", "Mo -1.58 -4.57 0.01", "Mo -3.14 -1.82 -0.03", "S -1.54 -2.66 1.52", "S -1.56 -2.76 -1.60", "Mo 0.00 -1.77 -0.08", "S 1.54 -2.66 1.52", "S 1.56 -2.75 -1.59", "Mo -4.74 0.92 0.00", "S -3.07 0.00 1.51", "S -3.17 0.01 -1.61"], "top_of_the_path": ["Zn -1.44 0.73 -2.16", "Mo 3.21 -1.85 -0.10", "Mo 1.64 0.84 -0.25", "S 3.08 -0.04 1.45", "S 3.32 -0.02 -1.67", "S -4.60 2.66 1.53", "S -4.57 2.64 -1.42", "Mo -2.66 1.53 0.01", "S 0.45 -0.24 -2.14", "Mo -3.07 4.00 0.04", "S -1.53 2.87 1.58", "S -1.54 2.99 -1.66", "Mo 0.08 3.71 -0.04", "S 1.54 2.56 1.44", "S 1.63 2.78 -1.64", "Mo -1.56 -4.55 -0.02", "Mo -3.20 -1.93 -0.06", "S -1.45 -2.60 1.42", "S -1.60 -2.79 -1.66", "Mo 0.10 -1.81 -0.27", "S 1.56 -2.62 1.44", "S 1.67 -2.85 -1.68", "Mo -5.00 0.66 0.05", "S -3.22 -0.14 1.55", "S -3.47 -0.18 -1.71"]}, "run_times": ["relaxation with r²SCAN+rVV10 in our DFT code (3 atoms): 6 s on 8 vCPUs (AMD EPYC).", "starting structures, relaxed by the learned potential PET-MAD-S 1.6 (80 atoms): 50 s on 4 vCPUs (AMD EPYC).", "r²SCAN+rVV10 relaxations in our DFT code, with searches for lower electronic states, 21 runs (80 to 81 atoms): 90 to 1,223 s each on 16 vCPUs (AMD EPYC, Intel Xeon).", "a search for resting places and paths, by the learned potential PET-MAD-S 1.6 (81 atoms): 843 s on 8 vCPUs (AMD EPYC).", "r²SCAN+rVV10 climbing elastic band in our DFT code, with a search for lower electronic states at its top, 3 runs (81 atoms): 3,230 to 3,715 s each on 16 vCPUs (AMD EPYC).", "single points in our DFT code, with searches for lower electronic states, by r²SCAN+rVV10, rev-vdW-DF2, RPBE, 5 runs (1 to 81 atoms): 27 to 1,313 s each on 16 vCPUs (AMD EPYC, Intel Xeon).", "HSE06+rVV10 single point in our DFT code, started from r²SCAN+rVV10's, with searches for lower electronic states, 5 runs (1 to 81 atoms): 12 to 56 s each on one H200.", "single points in our DFT code, with searches for lower electronic states, by r²SCAN+rVV10 (80 atoms): 547 s on 16 vCPUs (AMD EPYC).", "r²SCAN+rVV10 relaxation of the solid metal in our DFT code (2 atoms): 20 s on 8 vCPUs (AMD EPYC)."]}